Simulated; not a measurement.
{"reaction": "[TiF₂(H₂O)₄]²⁺ + e⁻ ⇌ [TiF₂(H₂O)₄]⁺", "what": "Reduction of Ti(IV) with 2 × fluoride, at a net charge of +2, to Ti(III), with no proton", "ligand": {"name": "fluoride", "as_a_neutral_molecule": "HF", "SMILES_without_its_movable_protons,_and_with_its_donors_numbered": "[F-:1]"}, "about": "An equilibrium in water at 25 °C and infinite dilution, of the sort that decides what wet etches, cleans and polishes dissolve and keep in solution. A complex here has one central atom, and is given in its lowest form found, with whatever number of bound waters that has. Ions and ligands are crossed to fill series, so many of these species would really precipitate, polymerise or react further, or form too slowly to be seen, and none of that is considered.", "series": ["Reduction of M(IV) with 2 × fluoride, at a net charge of +2, to M(III), with no proton", "Reduction of Ti(IV) with 2 × L, at a net charge of +2, to Ti(III), with no proton", "Reduction of Ti(IV) with n × fluoride, at a net charge of +2, to Ti(III), with no proton", "Reduction of Ti(IV) with 2 × fluoride, at a net charge of q, to Ti(III), with no proton"], "method": {"solvent": "There are two models of the water, both inside a continuum. The fuller one gives each solute 12 explicit outer waters, beyond any that are bound to its centre. The other has no outer waters. The continuum has no hydrogen bonds, and hydrates small or highly charged ions too weakly, so without outer waters a reaction that neutralises charge is often too favourable by many powers of ten.", "structures": "The learned potential OrbMol-v2, with a cheap continuum and corrections from DFT, searched the number of bound waters, the donors, the protons' places, the shape and the conformation. The lowest forms were then relaxed in B3LYP-D4 by PySCF, in C-PCM water with SMD's radii, with def2-SVP on H to F, def2-TZVP on heavier atoms (less the main groups' f functions), and diffuse functions on N, chalcogens and halogens. They were ranked by their free energy in ωB97M-V, the main method, less 8 kJ/mol for each bound water, which is our estimate of its gain from outer waters. The lowest was given outer waters, as were any close second and any likely form with one or two more bound waters, which may last only among outer ones. The lowest of those was then taken, by that method and the potential's vibrations, or by DFT's own where those were in doubt. It's used in every method. The model with no outer waters uses the form from which that cluster was begun, which needn't be its own lowest. Except under its clusters, a species is described below as it is with no outer waters.", "outer_waters": "The learned potential searched about 250 arrangements of the outer waters on that form, and B3LYP-D4 relaxed the whole of the likeliest cluster in which the solute keeps its protons and ligands. Its vibrations are from one-sided differences of DFT's forces, less the potential's estimate of their anharmonic error. A solute X has the chemical potential of X(H₂O)₁₂, less that of (H₂O)₁₂ at a twelfth of the liquid's concentration. One minimum so stands for the liquid's many arrangements. Bound waters may come off as it relaxes, which leaves more than 12 outer ones, and those further ones are subtracted at water's own chemical potential. The solute's conformation isn't searched again among the waters, so it may keep an inner hydrogen bond that they would really open. A free ligand, or an ion with only water's ligands, usually has the mean of two or three independent searches. Any CCSD(T) value with outer waters is ωB97M-V's, plus what CCSD(T) changes in the reaction without them, in which each proton is for this counted as H₃O⁺ less H₂O. There is none if a species has another form among the waters.", "free_energies": "All methods share the terms for nuclear motion: a rigid rotor with B3LYP-D4's unscaled harmonic vibrations, from differences of its forces, with Grimme's free-rotor entropy for modes under about 100 cm⁻¹. Small imaginary wavenumbers, which waters' nearly free turns often give, count as real. The terms include the spin's multiplicity and the symmetry number, which for a complex and its clusters is that of its donors on the nearest ideal polyhedron, halved if it's chiral and its ligand isn't. A linear complex has the whole molecule's, if that is larger. Other forms, conformers and orbital degeneracy aren't counted. Solutes are at 1 mol/L, and water is the pure liquid.", "stand_ins": "So it searched again, with a closed-shell element standing in for the centre, for the outer waters of [TiF₂(H₂O)₄]²⁺, and for the outer waters of [TiF₂(H₂O)₄]⁺. DFT relaxed both results with the real element, and the second was taken if it was clearly lower or a new form.", "energies": "Final energies are single points by PySCF, in the def2-TZVPD basis with density fitting, in SMD's continuum of water at 25 °C, with SMD18's radii for Br and I and at least 2 Å for each metal. Elements past Kr have def2's scalar-relativistic core potentials, and there is no other relativity, no spin–orbit coupling and no counterpoise correction. The second continuum is C-PCM, with 1.2 times the van der Waals radii (1.32 Å for H, and at least 2.4 Å for metals) and no surface tensions. The values in a vacuum are on the same structures. There most ions with two or more negative charges don't bind their last electrons, which only the basis holds in. Open shells are unrestricted. Several fillings of the centre's open shell were tried where its levels lie close.", "water": "With outer waters, a water molecule's chemical potential is the step from (H₂O)₁₂ to (H₂O)₁₃, by the means of about 16 searches of each. Without them, it's that of one molecule in the continuum, at 55.34 mol/L.", "protons": "With outer waters, the proton's chemical potential is calculated, as the step from (H₂O)₁₂ to H⁺(H₂O)₁₂. Without them it isn't calculated: its hydration free energy is −1112.5 kJ/mol, which Tissandier and colleagues derived from measurements (as given by Kelly, Cramer and Truhlar, J. Phys. Chem. B 111, 408).", "electrons": "The electron is at the standard hydrogen electrode, with H₂ gas at 1 bar calculated in the same method.", "properties": "Charges, spins and Wiberg's bond orders are of ωB97M-V's orbitals in SMD, in intrinsic atomic orbitals that are built on the free atoms' Hartree–Fock orbitals. The frontier levels are that calculation's too, where the lowest empty one is often a diffuse state, and the dipole is about the centre of mass.", "tests": "Of 464 species that were searched again with twice the starts, 13 came out over 14 kJ/mol lower with outer waters, which is 2.5 powers of ten in a constant, and 13 as much higher. The largest fall was 25 kJ/mol. Of 925 searches of outer waters on ions that had several, 1 ended over 25 kJ/mol above their middle one, or the lower of two. Such a stray is left out, but wouldn't be noticed in a complex with a ligand, which nearly always has only one. In 189 reactions with no outer waters, ωB97M-V/def2-QZVPPD was 2.9 kJ/mol from the main method on average (4.2% of their free energies' mean size). In 189 reactions with no outer waters, ωB97M-V by Psi4 was 0.9 kJ/mol from the main method on average (1.3% of their free energies' mean size).", "runs": "The runs below include those on rival forms, whose warnings needn't apply to the forms that are used."}, "results": [{"model": "with 12 outer waters", "equation": "[TiF₂(H₂O)₄]²⁺ + e⁻ ⇌ [TiF₂(H₂O)₄]⁺", "known_error": "Against 76 potentials that were measured, or follow from measured constants, ωB97M-V's values with 12 outer waters were 0.20 V off on average (34% of their mean size), with a mean error of +0.12. The other methods' average misses were: PBE0-D3(BJ) 0.19, r²SCAN-D4 0.31, CCSD(T) 0.08 (on 12). Between like-charged cases that differ only in the ion or the ligand, the 104 changes were off by 35% of their measured mean size, and 96% of the 83 of 0.2 V or more had the right sign. Within one oxidation state, the 46 changes were off by 14% of their measured mean size, and 100% of the 35 of 0.2 V or more had the right sign. The check of ωB97M-V, whose marks were 0.3 V, 50% and 85%, was passed. For the 13 with this case's charges, the mean error was +0.08, with a standard deviation of 0.17. Too few have this ion or this ligand to give an error for those.", "scatter": "Independent searches of one solute's outer waters scatter by about 6 kJ/mol, which here is a standard deviation of about 0.08 in the value.", "standard potential against the hydrogen electrode, in V": {"ωB97M-V": 0.62, "PBE0-D3(BJ)": 0.46, "r²SCAN-D4": -0.13}, "agreement": "The 3 methods differ in sign, and span 0.75, or 121% of ωB97M-V's value. They share the structures and the model of the water, whose errors aren't in that spread."}, {"model": "with no outer waters", "equation": "[TiF₂(H₂O)₄]²⁺ + e⁻ ⇌ [TiF₂(H₂O)₄]⁺", "known_error": "Against 76 potentials that were measured, or follow from measured constants, ωB97M-V's values with no outer waters were 0.47 V off on average (83% of their mean size), with a mean error of +0.43. The other methods' average misses were: PBE0-D3(BJ) 0.36, r²SCAN-D4 0.27, LC-ωPBE-D3(BJ) 0.44, CCSD(T) 0.29 (on 12). Between like-charged cases that differ only in the ion or the ligand, the 104 changes were off by 29% of their measured mean size, and 99% of the 83 of 0.2 V or more had the right sign. Within one oxidation state, the 46 changes were off by 18% of their measured mean size, and 100% of the 35 of 0.2 V or more had the right sign. The check of ωB97M-V, whose marks were 0.3 V, 50% and 85%, was missed. For the 13 with this case's charges, the mean error was +0.54, with a standard deviation of 0.17. Too few have this ion or this ligand to give an error for those.", "standard potential against the hydrogen electrode, in V": {"ωB97M-V": 1.25, "PBE0-D3(BJ)": 0.95, "r²SCAN-D4": 0.46, "LC-ωPBE-D3(BJ)": 1.17}, "agreement": "The 4 methods agree in sign, and span 0.79, or 63% of ωB97M-V's value. They share the structures and the model of the water, whose errors aren't in that spread.", "in_another_continuum": {"ωB97M-V in C-PCM": 1.61}}], "free_energy's_parts_kJ_per_mol, with H₂ as the reductant": {"ωB97M-V energy in a vacuum": 366.4, "ωB97M-V SMD solvation": 653.1, "the protons' cited hydration": -1112.5, "B3LYP-D4 nuclear motion, with spin and symmetry": -27.5, "total with no outer waters": -120.5, "ωB97M-V change to the model with outer waters": 60.4, "total with 12 outer waters": -60.1}, "species": [{"species": "[TiF₂(H₂O)₄]²⁺", "spin": "singlet", "coordination_number": 6, "shape": "octahedral", "opposite_each_other": ["F and H₂O", "F and H₂O", "H₂O and H₂O"], "bonds_to_the_centre": [{"donor": "F", "B3LYP-D4_lengths_Å": [1.761, 1.763], "ωB97M-V_bond_orders": [0.96, 0.94]}, {"donor": "H₂O", "B3LYP-D4_lengths_Å": [2.019, 2.019, 2.057, 2.087], "ωB97M-V_bond_orders": [0.47, 0.47, 0.42, 0.38]}], "ωB97M-V_charges_e": {"Ti": 1.7, "F, on average": -0.4, "H₂O, on average": 0.27}, "most_positive_proton": {"on": "O", "ωB97M-V_charge_e": 0.469, "B3LYP-D4_bond_length_Å": 0.976}, "ωB97M-V_levels_eV": {"highest filled": -13.414, "lowest empty": -1.724}, "ωB97M-V_dipole_D": 14.34, "ωB97M-V_SMD_solvation_energy_kJ_per_mol": -1033.2, "B3LYP-D4_zero_point_energy_kJ_per_mol": 273.3, "symmetry_number": 2, "searched": {"relaxations by the learned potential": 264, "constitutions ranked by DFT": 17, "forms that DFT began to relax": 6}, "other_forms": [{"form": "[TiF₂(H₂O)₅]²⁺", "spin": "singlet", "shape": "pentagonal bipyramidal", "donors": {"F": 2, "H₂O": 5}, "free_energy_above_it_with_no_outer_waters_kJ_per_mol": {"ωB97M-V": 24.7, "PBE0-D3(BJ)": 28.0, "r²SCAN-D4": 18.0, "LC-ωPBE-D3(BJ)": 32.6}}], "B3LYP-D4_harmonic_wavenumbers_cm⁻¹": "13 118 118 168 178 181 187 196 207 216 225 240 243 304 314 327 338 398 423 476 482 627 664 697 699 706 734 1570 1578 1585 1589 3680 3684 3708 3714 3759 3760 3784 3797", "B3LYP-D4_atoms_Å": "Ti 0.000 0.000 0.000; F 1.684 0.510 0.069; F -0.288 -0.432 1.685; O -0.626 1.910 0.193; O -0.151 0.388 -2.045; O -1.955 -0.584 -0.259; O 0.570 -1.844 -0.592; H 1.395 -2.013 -1.086; H -0.087 -2.515 -0.857; H -0.103 2.671 -0.123; H -1.572 2.139 0.125; H -2.536 -0.928 0.442; H -2.444 -0.580 -1.100; H -0.216 -0.343 -2.686; H -0.704 1.118 -2.376", "forms_compared_with_outer_waters": {"about": "Each is from its own search, and as DFT left it. Their free energies are by ωB97M-V and the learned potential's vibrations, and are unsure by about 10 kJ/mol. ", "forms": [{"form": "[TiF₂(H₂O)₄]²⁺", "spin": "singlet", "shape": "octahedral", "donors": {"F": 2, "H₂O": 4}, "free_energy_kJ_per_mol": 0}, {"form": "[TiF₂(H₂O)₅]²⁺", "spin": "singlet", "shape": "pentagonal bipyramidal", "donors": {"F": 2, "H₂O": 5}, "free_energy_kJ_per_mol": 5}]}, "its_clusters_with_outer_waters": [{"hydrogen_bonds_given_to_the_outer_waters": 8, "hydrogen_bonds_taken_from_them": 1, "ωB97M-V_charge_on_them_e": 0.84, "B3LYP-D4_bonds_to_the_centre_Å": {"F": [1.793, 1.794], "H₂O": [1.971, 1.993, 2.006, 2.134]}, "ωB97M-V_chemical_potential_less_that_with_no_outer_waters_kJ_per_mol": -86.4}], "the_first_cluster's_B3LYP-D4_atoms_Å": "Ti 0.000 0.000 0.000; F 1.226 1.244 0.413; F 0.159 -1.030 1.458; O -1.416 1.192 0.678; O -0.285 0.961 -1.883; O -1.458 -1.229 -0.626; O 1.360 -1.029 -1.030; H 2.196 -0.540 -1.358; H 1.094 -1.710 -1.729; H -1.396 2.205 0.504; H -2.388 0.893 0.656; H -1.354 -2.258 -0.680; H -2.144 -0.928 -1.271; H -0.389 0.338 -2.653; H -1.067 1.582 -1.967; O -2.430 2.526 -2.148; H -2.245 3.096 -1.361; H -2.395 3.111 -2.920; O 3.427 0.308 -1.803; H 3.027 1.171 -2.074; H 3.844 -0.049 -2.602; O -0.998 -0.728 -3.852; H -1.924 -0.646 -3.533; H -1.001 -0.432 -4.775; O -3.885 0.398 0.543; H -3.945 0.156 -0.402; H -4.518 1.124 0.661; O -1.451 3.676 0.102; H -0.545 4.025 -0.114; H -1.854 4.283 0.771; O -1.089 -3.720 -0.861; H -1.908 -4.180 -1.168; H -0.503 -3.644 -1.646; O 1.055 4.495 -0.532; H 1.092 5.370 -0.946; H 1.420 3.874 -1.206; O -3.407 -4.994 -1.605; H -4.187 -4.480 -1.339; H -3.502 -5.096 -2.565; O 1.940 2.565 -2.343; H 1.967 2.889 -3.257; H 1.122 2.018 -2.283; O -2.568 5.345 1.951; H -3.372 5.788 1.634; H -2.846 4.886 2.760; O -3.290 -0.125 -2.310; H -4.160 -0.323 -2.689; H -3.173 0.852 -2.341; O 0.548 -2.725 -2.849; H 1.201 -3.084 -3.468; H -0.026 -2.109 -3.366"}, {"species": "[TiF₂(H₂O)₄]⁺", "spin": "doublet", "spins_tried": ["doublet"], "ωB97M-V_⟨S²⟩": 0.751, "coordination_number": 6, "shape": "octahedral", "opposite_each_other": ["F and F", "H₂O and H₂O", "H₂O and H₂O"], "bonds_to_the_centre": [{"donor": "F", "B3LYP-D4_lengths_Å": [1.86, 1.862], "ωB97M-V_bond_orders": [0.67, 0.67]}, {"donor": "H₂O", "B3LYP-D4_lengths_Å": [2.124, 2.15, 2.154, 2.192], "ωB97M-V_bond_orders": [0.34, 0.32, 0.32, 0.29]}], "ωB97M-V_charges_e": {"Ti": 1.47, "F, on average": -0.59, "H₂O, on average": 0.18}, "ωB97M-V_spin_on_the_centre": 1.0, "most_positive_proton": {"on": "O", "ωB97M-V_charge_e": 0.443, "B3LYP-D4_bond_length_Å": 0.972}, "ωB97M-V_levels_eV": {"highest filled": -8.873, "lowest empty": 0.422}, "ωB97M-V_dipole_D": 1.86, "ωB97M-V_SMD_solvation_energy_kJ_per_mol": -380.1, "B3LYP-D4_zero_point_energy_kJ_per_mol": 265.5, "symmetry_number": 8, "searched": {"relaxations by the learned potential": 396, "constitutions ranked by DFT": 19, "forms that DFT began to relax": 13}, "B3LYP-D4_harmonic_wavenumbers_cm⁻¹": "48 69 97 105 109 116 124 142 158 169 176 178 194 254 292 298 315 370 376 391 402 536 557 566 581 601 606 1579 1581 1582 1585 3739 3740 3743 3745 3811 3814 3816 3818", "B3LYP-D4_atoms_Å": "Ti 0.000 0.000 0.000; F 1.851 -0.003 0.186; F -1.840 -0.239 -0.151; O 0.140 -2.179 0.194; O -0.129 2.105 -0.249; O -0.195 0.277 2.127; O 0.187 -0.201 -2.132; H 0.662 -2.532 0.934; H -0.699 -2.670 0.205; H 0.127 2.706 0.470; H 0.161 2.522 -1.078; H -0.467 -0.485 2.666; H -0.710 1.034 2.453; H 0.594 -1.006 -2.493; H 0.545 0.540 -2.649", "its_clusters_with_outer_waters": [{"hydrogen_bonds_given_to_the_outer_waters": 8, "hydrogen_bonds_taken_from_them": 3, "ωB97M-V_charge_on_them_e": 0.46, "B3LYP-D4_bonds_to_the_centre_Å": {"F": [1.848, 1.984], "H₂O": [2.109, 2.118, 2.119, 2.128]}, "ωB97M-V_chemical_potential_less_that_with_no_outer_waters_kJ_per_mol": -33.0}], "the_first_cluster's_B3LYP-D4_atoms_Å": "Ti 0.000 0.000 0.000; F 1.605 -0.377 0.835; F -1.724 0.406 -0.894; O -0.676 -2.009 0.198; O 0.584 1.996 -0.401; O -0.933 0.417 1.845; O 0.789 -0.532 -1.894; H -1.480 -2.119 0.761; H -0.809 -2.472 -0.664; H -0.002 2.763 -0.149; H 0.815 2.117 -1.359; H -1.612 -0.247 2.104; H -1.265 1.325 2.107; H 0.360 -1.305 -2.328; H 0.880 0.226 -2.531; O -4.190 -0.150 0.208; H -4.563 0.648 0.612; H -3.344 0.140 -0.191; O -1.241 2.713 -4.245; H -1.795 2.807 -3.438; H -1.593 1.907 -4.693; O -2.625 2.793 -1.814; H -2.359 1.907 -1.481; H -3.594 2.793 -1.812; O -2.159 0.360 -5.372; H -2.978 0.469 -5.879; H -2.422 -0.139 -4.562; O -2.723 -0.974 -3.022; H -3.654 -1.175 -2.836; H -2.415 -0.432 -2.263; O -0.747 -2.737 -2.422; H -1.553 -2.285 -2.769; H -0.648 -3.564 -2.917; O 3.360 2.542 -4.367; H 3.430 3.487 -4.574; H 3.452 2.099 -5.226; O -1.122 3.985 0.142; H -1.760 3.745 -0.570; H -0.833 4.915 -0.020; O -2.731 -1.664 1.923; H -3.178 -2.210 2.586; H -3.434 -1.202 1.401; O 1.032 1.844 -3.057; H 0.242 2.188 -3.552; H 1.837 2.121 -3.553; O -0.233 6.557 -0.221; H -0.913 7.228 -0.053; H 0.066 6.736 -1.127; O -1.715 2.858 2.519; H -1.569 3.366 1.680; H -2.664 2.932 2.705"}], "run_times": ["a search by a learned potential (OrbMol-v2, with a cheap continuum), with single points by B3LYP-D4 in C-PCM water in PySCF, 3 runs (3 to 21 atoms): 18 to 274 s each on 8 vCPUs (AMD EPYC, Intel Xeon).", "relaxation of the likeliest forms by B3LYP-D4 in C-PCM water, in PySCF, 3 runs (15 to 21 atoms): 372 to 725 s each on 8 vCPUs (AMD EPYC, Intel Xeon).", "a search by a learned potential (OrbMol-v2, with a cheap continuum), with single points and forces by B3LYP-D4 in C-PCM water in PySCF, 3 runs (15 to 21 atoms): 184 to 279 s each on 8 vCPUs (AMD EPYC).", "relaxation of the likeliest forms by B3LYP-D4 in C-PCM water, in PySCF (3 atoms): 17 s on 4 vCPUs (AMD EPYC).", "vibrations by B3LYP-D4 in C-PCM water, in PySCF, 2 runs (2 to 3 atoms): 5 to 7 s each on 4 vCPUs (AMD EPYC).", "def2-TZVPD single points in PySCF, in four functionals in SMD water, and in ωB97M-V also in C-PCM and a vacuum, 12 runs (2 to 21 atoms): 5 to 558 s each on 4 vCPUs (AMD EPYC).", "vibrations by B3LYP-D4 in C-PCM water, in PySCF, 3 runs (15 to 18 atoms): 187 to 241 s each on 16 vCPUs (AMD EPYC).", "a search for forms with more bound waters by a learned potential (OrbMol-v2, with a cheap continuum), with single points by B3LYP-D4 in C-PCM water in PySCF (18 atoms): 46 s on 8 vCPUs (AMD EPYC).", "a search of outer waters by a learned potential (OrbMol-v2, with a cheap continuum), 3 runs (51 to 54 atoms): 684 to 1,086 s each on 32 vCPUs (AMD EPYC, Intel Xeon).", "relaxation with outer waters by B3LYP-D4 in C-PCM water, in PySCF, 6 runs (51 to 54 atoms): 555 to 1,693 s each on 16 vCPUs (AMD EPYC).", "a search of outer waters by a learned potential (OrbMol-v2, with a cheap continuum), with a closed-shell stand-in for the centre, 3 runs (51 to 54 atoms): 1,116 to 2,035 s each on 32 vCPUs (AMD EPYC).", "def2-TZVPD single points in PySCF, in three functionals in SMD water, 3 runs (51 to 54 atoms): 1,135 to 1,319 s each on 16 vCPUs (AMD EPYC).", "vibrations with outer waters by B3LYP-D4 in C-PCM water, in PySCF, 5 runs (51 atoms): 1,284 to 2,832 s each on 32 vCPUs (AMD EPYC, Intel Xeon).", "relaxation by B3LYP-D4 in C-PCM water, in PySCF (2 atoms): 17 s on 4 vCPUs (AMD EPYC)."]}